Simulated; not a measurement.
{"formula": "Eu2Au2Sn5", "space_group": "P2_1/m", "property": "Mössbauer parameters", "of": {"nucleus": "197Au"}, "method": {"name": "r²SCAN", "program": "dft", "known_error": "Those of linear gold(I) were 11 to 38% too small, and those of square-planar gold(III) up to 1.9 mm/s off, most of all where the measured one is near zero. These runs use the DFT code's usual PAW data, as the ground state did."}, "notes": ["The hyperfine field rests on the calculated magnetic order, leaves out its orbital and dipolar parts, which can be as large, and isn't given as a value. It has hardly been tested at this nucleus, and may be several times off.", "Spin–orbit coupling is left out, which can move the gradients at and beside Eu, Au and Sn. In our tests it moved some heavy elements' by next to nothing, and Bi's in Bi₂Se₃ by over half.", "The gradients are those of the magnetic state, whose order, uneven filling of the orbitals or slight distortion can give a site a gradient or an asymmetry that the structure's symmetry forbids.", "Where the asymmetry is near 1, the signs and Vzz's axis say little.", "The line was fitted to shifts from −1.47 to +2.45 mm/s, so one outside that range may be further off.", "The remaining notes are on the crystal's structure and ground state.", "So a metal's formation energy can be about 0.1 eV too high for each Sn atom, as our fit to measured intermetallics also finds, with a wide scatter. That changes its energy above the hull only where elemental Sn is a competing phase.", "r²SCAN can choose the wrong magnetic order in a metal."], "caution": "Some of these results are doubtful; see the notes after them.", "values": {"sites": {"Au1": {"isomer_shift_mm_per_s": null, "quadrupole_splitting_mm_per_s": 0.41, "Vzz_1e21_V_per_m2": 3.46, "asymmetry": 0.85, "Vzz_axis": "at 78° to its shortest bond (to Sn)", "contact_hyperfine_field_T": null}, "Au2": {"isomer_shift_mm_per_s": null, "quadrupole_splitting_mm_per_s": 0.69, "Vzz_1e21_V_per_m2": 5.73, "asymmetry": 0.94, "Vzz_axis": "along a", "contact_hyperfine_field_T": null}}}, "structure": {"cell": {"a": 9.506, "b": 4.602, "c": 10.451, "beta": 91.64}, "sites": [["Eu", "2e", 0.0988, 0.25, 0.2522], ["Eu", "2e", 0.6369, 0.25, 0.2539], ["Au", "2e", 0.1498, 0.25, 0.8745], ["Au", "2e", 0.8229, 0.25, 0.5274], ["Sn", "2e", 0.1068, 0.25, 0.6155], ["Sn", "2e", 0.3825, 0.25, 0.4846], ["Sn", "2e", 0.3969, 0.25, 0.0205], ["Sn", "2e", 0.6315, 0.25, 0.74], ["Sn", "2e", 0.8681, 0.25, 0.9767]], "relaxed_in": "r²SCAN", "starting_structure": "a measured one from the Crystallography Open Database"}, "ground_state": {"method": "r²SCAN", "program": "dft", "energy_above_hull_meV_per_atom": 22, "magnetic_order": "antiferromagnetic", "kind_of_order_is_decided_in_this_method": false}, "notes_on_the_results": {"notes": ["The parameters are for atoms at rest. Velocities are for the γ ray of 77.3 keV. The splitting has the sign of eQVzz, for the ground level's tabulated quadrupole moment Q of +547 mb (Stone, IAEA, INDC(NDS)-0833, 2021). A site's number counts its element's sites in the structure's order.", "At Au1 the isomer shift comes out as +3.24 mm/s.", "At Au1, a coarser mesh of k-points changes the quadrupole splitting by 0.02 mm/s.", "At Au1 the calculation gives a contact hyperfine field of size 4.3 T.", "At Au2 the isomer shift comes out as +3.18 mm/s.", "At Au2, a coarser mesh of k-points changes the quadrupole splitting by 0.04 mm/s.", "At Au2 the calculation gives a contact hyperfine field of size 4.6 T.", "By Löwdin's projections in the DFT code, Au1's d orbitals hold 9.59 electrons, and dxy + dx²−y² − (dxz + dyz)/2 − dz² is +0.01, with z along the axis of Vzz; Au2's d orbitals hold 9.61 electrons, and dxy + dx²−y² − (dxz + dyz)/2 − dz² is 0.00, with z along the axis of Vzz. These counts move charge from anions to cations, so they compare only between sites with like neighbours, and to about 0.03 electron. A positive imbalance makes Vzz more positive, but uneven p orbitals, which aren't counted, often outweigh it.", "The isomer shift is against a source in Pt, from the density at the nucleus by a straight line that is fitted to the measured shifts of 12 sites. It misses those by nearly a fifth of their range, so the shift isn't given as a value.", "The remaining notes are on the crystal's structure and ground state.", "The magnetic order is undecided, since the lowest states are too close to rank with confidence.", "Spin–orbit coupling takes the ground state's density of states at the Fermi level from 0.45 to 0.55 per eV per atom."]}, "run_times": {"this_property": ["r²SCAN single point with electric field gradients (36 atoms, 120 k-points, spin-polarised): 4.8 min on 16 vCPUs (Intel Xeon).", "r²SCAN single point with electric field gradients on a coarser k-mesh as a check (36 atoms, 60 k-points, spin-polarised): 4.3 min on 16 vCPUs (Intel Xeon).", "r²SCAN single point (36 atoms, 120 k-points, spin-polarised): 21 min on 16 vCPUs (AMD EPYC).", "Together these used 8.1 vCPU-hours."]}}